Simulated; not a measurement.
{"what": "The passage of one Mo atom through monolayer 1T-HfSe₂ with two Se vacancies, one in each face and as close as they can be.", "series": ["Metals through monolayer 1T-HfSe₂ with two Se vacancies, one in each face and as close as they can be (the metal changes)", "Mo through openings in monolayer 1T-HfSe₂ (the opening changes)", "Mo through sheets with two chalcogen vacancies, one in each face and as close as they can be (the sheet changes)"], "method": "Plane-wave PAW DFT in our DFT code, with a smooth cutoff about 450 eV, Gaussian smearing of 0.01 eV, a dipole correction and a search for lower electronic states at each minimum and top. Structures, and every value that names no other method, are from r²SCAN+rVV10 on Γ alone, at its own lattice constant. The values of HSE06+rVV10, rev-vdW-DF2, RPBE are single points at those structures, and not their own minima or saddles. HSE06's rVV10 has our DFT code's own fitted damping. RPBE has no dispersion. Each value under energies includes the change that r²SCAN+rVV10 gave on a Γ-centred 3×3 k-mesh. The periodic cell is neutral, with one guest, and the sheet free-standing, with no substrate, metal film or field. Energies are static, with no zero-point or thermal terms, and with collinear spin and no spin–orbit coupling.", "search": "The learned potential PET-MAD-S 1.6 proposed the structures: it dropped the atom on up to ten spots of each face (or of one, where they're alike) and put it at 16 random places in the sheet, all within 3.5 Å of the defect's middle, and relaxed 15 ways through, of which 1 had its minima relaxed in DFT. The minima and tops given here were then relaxed in r²SCAN+rVV10, with every atom free and the cell fixed, the tops by a climbing elastic band. The atom was also dropped into the widest channel in r²SCAN+rVV10 itself. The path is the lowest over all those hops, which may be joined through copies by symmetry. Hops that looked far lower than the highest weren't climbed. No path was tried on which the atom stays behind in place of one of the sheet's, so a lower route may exist. The landings and the path were chosen on the coarser k-mesh. In choosing the deepest minimum, one more within 0.15 eV of the lowest was also compared on the finer one.", "lab_check": "The barriers are unchecked, as we found no measured one for a metal's passage through a known opening. Against related measurements, mostly on supported sheets or bulk crystals, r²SCAN+rVV10 missed two of our marks. Taking a top under the free atom's energy plus 0.3 eV as passable, it gave 4 of 5 reported outcomes (3 of them inferred with DFT's help), but not the only one that was blocked, Au at bilayer silica. For K on graphene it gave a binding 46% (0.46 eV) stronger, and a height just over 7% lower, than those on graphite, against marks of 25% and 7%. It met our marks on 6 bond lengths in graphene's holes (1.2% off on average; 4 are EXAFS fits of N-doped carbon powders) and on adatoms' sites and magnetism (5 of 6 right, but not Co's site).", "known_errors": "The search can miss a lower path or minimum. A second one, with other random starts and twice the effort, moved 5 of 58 random cases' barriers by over 0.1 eV: one down by 0.4 eV (53%), and four up by 8 to 14%. Another learned potential led DFT to a barrier over 0.1 eV lower in 2 of 27 (by 4 to 5%), and to such a deeper minimum in 1 of 28 (by 7% of its binding). Cells about twice as large moved 10 barriers by 0.05 eV on average (1.5% of their mean, but 45% of the smallest), and their binding energies by up to 7%, though the cases that depend most on the k-mesh weren't among them. In 4 cases VASP, on the same structures, differed by up to 0.02 eV in the barrier (at most 8%) and up to 0.13 eV in the binding energy (29% of that one).", "definitions": "A minimum counts if the guest has pulled none of the sheet's atoms from its place and lies within 4.3 Å of the defect's axis, or else only where no other was found. A landing is the lowest such one that an atom dropped from that side relaxed into, which can lie within the sheet, or at which the proposed paths stopped at over 2.1 Å from the middle on that side, if the way from there has the same top. A barrier is the path's top over that landing, so it leaves out the energy to get away again afterwards. The binding energy is the free atom's and the empty sheet's, less that of the deepest minimum that counts, which needn't lie on the path. A height is over the sheet's middle plane, as that lies about the atom. The solid metal is bcc Mo.", "doubts": ["Some of these results are doubtful; see the notes after them."], "empty_sheet": {"cell": "Hf16Se30", "unstrained_lattice_constant_A": 3.755, "faces_are_alike": true, "widest_straight_channel_radius_to_the_nuclei_A": 2.28, "cell_moment_muB": {"r²SCAN+rVV10": 2.0, "HSE06+rVV10": 2.0, "rev-vdW-DF2": 2.0, "RPBE": 2.0}, "about_the_moments": "On the finer k-mesh r²SCAN+rVV10 gives the cell 1.78 μB, so these moments, and the splitting of any levels, come partly from the coarser one.", "highest_filled_and_lowest_empty_level_from_the_upper_vacuum_eV": {"r²SCAN+rVV10": [-4.89, -4.8], "HSE06+rVV10": [-4.94, -4.68]}, "about": "This is the lowest form that was found from starts near the plain cut. One whose atoms have hopped to other sites could be lower.", "largest_move_as_the_opening_relaxed_A": 0.4}, "free_atom_moment_muB": {"r²SCAN+rVV10": 6.0, "HSE06+rVV10": 6.0, "rev-vdW-DF2": 6.0, "RPBE": 6.0}, "energies": {"binding_energy_eV": {"r²SCAN+rVV10": 3.87, "HSE06+rVV10": 3.93, "rev-vdW-DF2": 4.4, "RPBE": 3.44}, "top_over_the_free_atom_eV": {"r²SCAN+rVV10": -2.67, "HSE06+rVV10": -2.62, "rev-vdW-DF2": -3.38, "RPBE": -2.28}, "top_over_the_deepest_minimum_eV": {"r²SCAN+rVV10": 1.2, "HSE06+rVV10": 1.31, "rev-vdW-DF2": 1.02, "RPBE": 1.17}, "deepest_minimum_over_the_solid_metal_eV": {"r²SCAN+rVV10": 2.12}, "top_over_the_solid_metal_eV": {"r²SCAN+rVV10": 3.32}, "deepest_minimum_over_an_adatom_on_the_perfect_sheet_eV": {"r²SCAN+rVV10": -1.14, "HSE06+rVV10": -1.18, "rev-vdW-DF2": -0.51, "RPBE": -0.6}, "top_over_an_adatom_on_the_perfect_sheet_eV": {"r²SCAN+rVV10": 0.06, "HSE06+rVV10": 0.12, "rev-vdW-DF2": 0.51, "RPBE": 0.57}}, "landing_from_above": {"nearest_neighbours_A": {"Hf": [2.56, 2.61, 3.37], "Se": [2.6, 2.65, 2.67]}, "guest_hirshfeld_moment_muB": 0.57, "guest_bader_charge_e": -0.06, "sheet_bonds_opened": ["Hf–Se from 2.73 to 4.25 Å"], "sheet_bonds_made": ["Hf–Se from 4.73 to 2.70 Å"], "cell_moment_muB": {"r²SCAN+rVV10": 0.0, "HSE06+rVV10": 0.0, "rev-vdW-DF2": 2.0, "RPBE": 2.0}, "highest_filled_and_lowest_empty_level_from_the_upper_vacuum_eV": {"r²SCAN+rVV10": [-4.9, -4.61], "HSE06+rVV10": [-4.99, -4.5]}}, "deepest_minimum": {"height_A": 1.55, "nearest_neighbours_A": {"Se": [2.53, 2.53], "Hf": [2.65, 2.65, 2.89]}, "guest_hirshfeld_moment_muB": 1.15, "guest_bader_charge_e": -0.46, "largest_move_of_a_sheet_atom_A": 0.35, "cell_moment_muB": {"r²SCAN+rVV10": 2.0, "HSE06+rVV10": 2.0, "rev-vdW-DF2": 0.0, "RPBE": 2.0}, "highest_filled_and_lowest_empty_level_from_the_upper_vacuum_eV": {"r²SCAN+rVV10": [-5.09, -4.77], "HSE06+rVV10": [-5.25, -4.67]}}, "top_of_the_path": {"height_A": -0.9, "nearest_neighbours_A": {"Se": [2.59, 2.82], "Hf": [2.59, 2.63, 2.8]}, "guest_hirshfeld_moment_muB": 1.11, "guest_bader_charge_e": -0.33, "largest_move_of_a_sheet_atom_A": 0.6, "cell_moment_muB": {"r²SCAN+rVV10": 0.0, "HSE06+rVV10": 0.0, "rev-vdW-DF2": 0.0, "RPBE": 0.0}, "about_the_moments": "On the finer k-mesh r²SCAN+rVV10 gives the cell 0.67 μB, so these moments, and the splitting of any levels, come partly from the coarser one.", "highest_filled_and_lowest_empty_level_from_the_upper_vacuum_eV": {"r²SCAN+rVV10": [-5.01, -4.83], "HSE06+rVV10": [-5.08, -4.71]}, "energy_of_bending_the_sheet_alone_eV": 1.2}, "path": {"about": "From above to below, in r²SCAN+rVV10, without the finer mesh. Energies count from the landing from above, and the images' include the smearing's entropy.", "steps": [{"minimum_eV": 0.0, "height_A": 1.8, "nearest_neighbours_A": {"Hf": [2.56, 2.61, 3.37], "Se": [2.6, 2.65, 2.67]}}, {"hop": "climbed", "top_eV": 0.56, "images_height_A": [1.8, 1.74, 1.75, 1.62, 1.49, 1.55], "images_eV": [0.0, 0.31, 0.56, 0.37, 0.18, 0.15], "images_cell_moment_muB": [0.0, 0.0, 2.0, 2.0, 2.0, 2.0]}, {"minimum_eV": 0.15, "height_A": 1.55, "nearest_neighbours_A": {"Se": [2.53, 2.53], "Hf": [2.65, 2.65, 2.9]}}, {"hop": "climbed", "top_eV": 1.18, "images_height_A": [1.55, 1.35, 0.9, 0.55, 0.72, -0.13, -0.73], "images_eV": [0.15, 0.41, 1.18, 0.85, 0.78, 0.86, 0.78], "images_cell_moment_muB": [2.0, 2.0, 0.0, 0.0, 0.0, 0.0, 0.0], "its_dips_relaxed": [{"minimum_eV": 0.78, "height_A": 0.72, "nearest_neighbours_A": {"Hf": [2.44, 2.56, 3.05], "Se": [2.69, 2.72]}}]}, {"minimum_eV": 0.78, "height_A": -0.73, "nearest_neighbours_A": {"Hf": [2.44, 2.56, 3.05], "Se": [2.69, 2.72]}}, {"hop": "climbed", "top_eV": 1.18, "images_height_A": [-0.73, -0.57, -0.55, -0.64, -0.9, -1.33, -1.55], "images_eV": [0.78, 0.8, 0.87, 1.02, 1.18, 0.44, 0.15], "images_cell_moment_muB": [0.0, 0.0, 0.0, 0.0, 0.0, 2.0, 2.0]}, {"minimum_eV": 0.15, "height_A": -1.55, "nearest_neighbours_A": {"Se": [2.53, 2.53], "Hf": [2.65, 2.65, 2.9]}}, {"hop": "a copy of another by symmetry", "top_eV": 0.56, "images_height_A": [-1.55, -1.49, -1.62, -1.75, -1.74, -1.8], "images_eV": [0.15, 0.18, 0.37, 0.56, 0.31, 0.0], "images_cell_moment_muB": [2.0, 2.0, 2.0, 2.0, 0.0, 0.0]}, {"minimum_eV": 0.0, "height_A": -1.8, "nearest_neighbours_A": {"Hf": [2.56, 2.61, 3.37], "Se": [2.6, 2.65, 2.67]}}], "crosses_this_far_from_the_axis_A": 0.0}, "structures": {"about": "Cartesian positions in Å, from r²SCAN+rVV10, of the guest and of 24 of the sheet's atoms about its way.", "cell": [[15.019, 0.0, 0.0], [-7.51, 13.007, 0.0], [0.0, 0.0, 17.0]], "empty": ["Hf -1.10 1.91 0.00", "Hf -2.87 4.96 0.00", "Se -0.92 3.84 1.60", "Se -2.86 2.72 -1.60", "Hf 2.87 -4.96 0.00", "Hf 1.10 -1.91 0.00", "Se 2.86 -2.72 1.60", "Se 0.92 -3.84 -1.60", "Hf 3.10 1.79 -0.24", "Se 4.64 0.57 1.47", "Se 2.68 -0.51 -1.49", "Hf 0.95 4.90 -0.06", "Se 2.81 3.73 1.47", "Se 0.90 2.58 -1.49", "Hf 4.72 -1.63 -0.06", "Se 4.85 2.80 -1.69", "Se -4.85 -2.80 1.69", "Hf -4.72 1.63 0.06", "Se -2.68 0.51 1.49", "Se -4.64 -0.57 -1.47", "Hf -0.95 -4.90 0.06", "Hf -3.10 -1.79 0.24", "Se -0.90 -2.58 1.49", "Se -2.81 -3.73 -1.48"], "landing_from_above": ["Mo 0.73 1.80 1.34", "Hf -0.62 2.23 -0.79", "Hf -2.83 4.87 -0.15", "Se -1.00 3.75 1.39", "Se -3.02 2.79 -1.81", "Hf 2.80 -4.86 0.08", "Hf 0.96 -1.55 0.32", "Se 2.82 -2.64 1.72", "Se 0.79 -3.65 -1.27", "Hf 2.65 1.67 -0.43", "Se 4.49 0.60 1.43", "Se 2.65 -0.71 -1.56", "Hf 0.94 4.81 -0.17", "Se 2.67 3.60 1.51", "Se 1.29 3.05 -2.29", "Hf 4.66 -1.60 0.00", "Se 4.81 2.82 -1.66", "Se -4.84 -2.77 1.86", "Hf -4.95 1.81 -0.26", "Se -1.17 0.08 0.61", "Se -4.42 -0.59 -1.20", "Hf -0.96 -4.94 0.33", "Hf -2.92 -1.95 0.46", "Se -0.91 -2.88 1.94", "Se -2.80 -3.79 -1.25"], "deepest_minimum": ["Mo -0.56 -0.32 1.58", "Hf -0.98 1.70 -0.08", "Hf -2.85 4.89 -0.05", "Se -0.92 3.78 1.50", "Se -2.88 2.69 -1.63", "Hf 2.81 -4.91 -0.05", "Hf 0.98 -1.70 -0.08", "Se 2.81 -2.69 1.50", "Se 0.88 -3.84 -1.63", "Hf 2.84 1.64 -0.14", "Se 4.59 0.53 1.50", "Se 2.79 -0.56 -1.62", "Hf 0.93 4.89 -0.07", "Se 2.75 3.71 1.50", "Se 0.91 2.70 -1.62", "Hf 4.69 -1.64 -0.07", "Se 4.69 2.71 -1.57", "Se -4.71 -2.72 1.71", "Hf -4.66 1.63 0.01", "Se -2.86 0.71 1.70", "Se -4.56 -0.60 -1.44", "Hf -0.92 -4.85 0.01", "Hf -2.81 -1.62 0.33", "Se -0.81 -2.84 1.70", "Se -2.79 -3.65 -1.44"], "top_of_the_path": ["Mo 0.30 0.19 -0.87", "Hf -1.00 2.27 0.09", "Hf -2.86 5.03 -0.04", "Se -0.91 4.17 1.71", "Se -2.84 2.82 -1.63", "Hf 2.85 -4.95 0.02", "Hf 1.05 -1.98 0.33", "Se 3.02 -2.79 1.75", "Se 0.89 -3.82 -1.46", "Hf 2.60 1.54 -0.01", "Se 4.61 0.54 1.54", "Se 2.65 -0.65 -1.56", "Hf 0.98 4.99 -0.05", "Se 2.72 3.75 1.54", "Se 0.92 2.83 -1.65", "Hf 4.64 -1.62 0.00", "Se 4.60 2.63 -1.54", "Se -4.73 -2.74 1.57", "Hf -4.69 1.65 -0.09", "Se -2.40 0.49 1.23", "Se -4.55 -0.59 -1.55", "Hf -0.94 -5.02 0.09", "Hf -2.90 -1.83 0.12", "Se -0.98 -2.81 1.70", "Se -2.71 -3.79 -1.54"]}, "notes_on_the_results": {"doubts": ["The finer k-mesh moved r²SCAN+rVV10's barrier from 1.19 to 0.96 eV, so it probably depends on the cell's size too."]}, "run_times": ["relaxation with r²SCAN+rVV10 in our DFT code (3 atoms): 8 s on 8 vCPUs (AMD EPYC).", "starting structures, relaxed by the learned potential PET-MAD-S 1.6 (46 atoms): 51 s on 4 vCPUs (AMD EPYC).", "r²SCAN+rVV10 relaxations in our DFT code, with searches for lower electronic states, 24 runs (46 to 47 atoms): 120 to 891 s each on 16 vCPUs (AMD EPYC, Intel Xeon Platinum 8259CL).", "a search for resting places and paths, by the learned potential PET-MAD-S 1.6 (47 atoms): 226 s on 8 vCPUs (AMD EPYC).", "r²SCAN+rVV10 climbing elastic band in our DFT code, with a search for lower electronic states at its top, 3 runs (47 atoms): 1,612 to 1,902 s each on 16 vCPUs (AMD EPYC).", "single points in our DFT code, with searches for lower electronic states, by r²SCAN+rVV10, rev-vdW-DF2, RPBE, 5 runs (1 to 47 atoms): 29 to 1,007 s each on 16 vCPUs (AMD EPYC, Intel Xeon 6975P-C).", "HSE06+rVV10 single point in our DFT code, started from r²SCAN+rVV10's, with searches for lower electronic states, 4 runs (1 to 47 atoms): 16 to 49 s each on one H200.", "HSE06+rVV10 single point in our DFT code, started from r²SCAN+rVV10's, with searches for lower electronic states (47 atoms): 42 s on one H100.", "single points in our DFT code, with searches for lower electronic states, by r²SCAN+rVV10 (46 atoms): 344 s on 16 vCPUs (AMD EPYC).", "r²SCAN+rVV10 relaxation of the solid metal in our DFT code (1 atoms): 9 s on 8 vCPUs (AMD EPYC)."]}